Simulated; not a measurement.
{"formula": "Sc2Co2Ga", "space_group": "Immm", "property": "Bader charges", "method": {"name": "r²SCAN, with Bader's analysis of the density", "program": "our DFT code", "known_error": "In our tests on over 100 crystals, our DFT code's and VASP's mean charges of an element differed by 0.01 e in the median, and by about 0.3 e at most, in perchlorates, where our DFT code's match a calculation with all the electrons."}, "notes": ["A Bader charge is not an oxidation state: in a salt it's usually smaller, and in an alloy it also counts how the atoms share the space.", "Our own script averages the atoms' charges, and gives any maximum of the density on a bond between two like atoms of a non-metal or metalloid to those atoms.", "Electrons between the atoms, as in an electride, count as an atom's unless the density has a maximum there.", "The remaining notes are on the crystal's structure and ground state.", "r²SCAN puts the magnetic metals Cr, Fe and Co too low in energy beside many of their compounds, so one that has been made can seem unstable, most of all where that element is among its competing phases.", "r²SCAN can give a metal moments that are too large, or that the real one lacks, and can choose the wrong order."], "structure": {"cell": {"a": 4.039, "b": 5.122, "c": 7.586}, "sites": [["Sc", "4i", 0, 0, 0.2934], ["Co", "4g", 0, 0.2814, 0], ["Ga", "2b", 0, 0.5, 0.5]], "relaxed_in": "r²SCAN", "starting_structure": "a calculated one, made by putting other elements into a structure from the Materials Project or the Crystallography Open Database and relaxing it with the learned potential PET-OMat"}, "values": {"mean_charges_e": {"Sc": 1.48, "Co": -1.17, "Ga": -0.63}, "mean_basin_volumes_Å3": {"Sc": 11.3, "Co": 18.5, "Ga": 18.9}}, "ground_state": {"method": "r²SCAN", "program": "our DFT code", "energy_above_hull_meV_per_atom": 62, "magnetic_order": "antiferromagnetic"}, "run_times": {"this_property": ["Our DFT code, r²SCAN single point with Bader charges (20 atoms, 288 k-points, spin-polarised): 86 s on 16 vCPUs (AMD EPYC)."]}}